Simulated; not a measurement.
{"formula": "Ca2N2S", "space_group": "C2/c", "property": "electronic permittivity and Born charges", "method": {"name": "HSE06 perturbation theory, with the ions held, on the structure from r²SCAN, in its magnetic order and averaged over that order's domains", "program": "dft", "known_error": "In our tests of HSE06 on 15 magnetic insulators, beside four in which it gave no value or didn't finish, the electronic permittivity was typically 6% from the measured one, and no crystal's mean error was much over 10%, except in two compounds of Eu, whose values were 20 and 51% too high."}, "notes": ["The indices and the reflectance, at normal incidence, hold well below the gap and above the vibrations, and the polarisability is by Clausius and Mossotti's relation. A single permittivity is a mean over directions, and the single index and the reflectance follow from the mean electronic permittivity. The principal indices are listed lowest first, and the birefringence is their spread.", "Tensors have x along a and y in the plane of a and b, and a Born tensor is that of the atom at its site's listed position, with a row for each direction of the field.", "The structure's stability wasn't tested in HSE06.", "The remaining notes are on the crystal's structure and ground state.", "r²SCAN can choose the wrong magnetic order, or give one to a crystal that really has none."], "caution": "Some of these results are doubtful; see the notes after them.", "values": {"electronic_permittivity": 5.33, "refractive_index": 2.31, "principal_refractive_indices": [2.102, 2.249, 2.55], "birefringence": 0.448, "reflectance_below_the_gap": 0.156, "electronic_polarisability_Å3_per_formula_unit": 12.2, "electronic_permittivity_tensor": [[4.79, 0, -0.31], [0, 6.5, 0], [-0.31, 0, 4.68]], "born_charges_e": [{"site": "Ca", "mean": 2.44, "tensor": [[2.47, -0.2, 0.01], [-0.2, 2.45, 0.05], [-0.08, 0.13, 2.39]]}, {"site": "N", "mean": -1.33, "tensor": [[-1.36, -0.1, 0], [-0.04, -1.34, -0.14], [0.02, 0.1, -1.29]]}, {"site": "S", "mean": -2.21, "tensor": [[-2.22, 0, -0.01], [0, -2.22, 0], [0.11, 0, -2.19]]}]}, "structure": {"cell": {"a": 13.228, "b": 3.955, "c": 6.819, "beta": 103.33}, "sites": [["Ca", "8f", 0.1297, 0.2848, 0.1379], ["N", "8f", 0.2276, 0.1404, 0.5407], ["S", "4e", 0, 0.7678, 0.25]], "relaxed_in": "r²SCAN", "starting_structure": "a calculated one from the Alexandria database"}, "ground_state": {"method": "r²SCAN", "program": "dft", "energy_above_hull_meV_per_atom": 39, "magnetic_order": "antiferromagnetic"}, "notes_on_the_results": {"notes": ["Where the gap without exact exchange is narrow or closed, as it is here, HSE06's electronic permittivity can be far off.", "The remaining notes are on the crystal's structure and ground state.", "In its magnetic order, a distortion shifts atoms by up to 0.03 Å, which is averaged out in the structure that is given.", "Where a spin is spread over several atoms, as here, the gap in r²SCAN was typically about half of HSE06's in our tests."]}, "run_times": {"this_property": ["HSE06 single point (20 atoms, 36 k-points, spin-polarised): 1.9 min on 16 vCPUs (Intel Xeon).", "HSE06 DFPT permittivity and Born charges with their ground state (20 atoms, 36 k-points, further k-points of its own for the field's response, spin-polarised): 7.5 min on 32 vCPUs (AMD EPYC).", "Together these used 4.5 vCPU-hours."]}}